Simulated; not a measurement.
{"formula": "Ge5Te6", "space_group": "R-3m", "property": "Raman spectrum", "method": {"name": "harmonic modes at Γ, from force constants by displacements in r²SCAN+rVV10", "program": "The DFT code, with our own scripts for the modes and their symmetries", "known_error": "In our tests on 8 metals, half of 23 measured Raman lines were met within 2.1%, but three were 13 to 15% off."}, "notes": ["Only a few kinds of bond are examined in naming a mode's motion, so it may also stretch others.", "The lines' areas aren't calculated.", "The k-points can move a metal's low modes far: in our tests a denser mesh raised one by half in one metal, and made a large imaginary one real in another.", "The values leave out spin–orbit coupling."], "caution": "Some of these results are doubtful; see the notes after them.", "structure": {"cell": {"a": 4.071, "c": 62.093}, "sites": [["Ge", "3a", 0, 0, 0], ["Ge", "6c", 0, 0, 0.2754], ["Ge", "6c", 0, 0, 0.451], ["Te", "6c", 0, 0, 0.0833], ["Te", "6c", 0, 0, 0.1918], ["Te", "6c", 0, 0, 0.3609]], "relaxed_in": "r²SCAN+rVV10", "starting_structure": "a calculated one, made by putting other elements into a structure from the Materials Project or the Crystallography Open Database and relaxing it with the learned potential PET-OMat"}, "values": {"lines_allowed_by_symmetry": 10, "strongest_line_cm-1": null, "strongest_line_percent_of_area": null, "strongest_line_efficiency_1e-9_per_cm_per_sr": null, "total_efficiency_1e-9_per_cm_per_sr": null, "lines": [{"frequency_cm-1": 23, "symmetry": "Eg", "kinetic_energy_and_motion": "Te 61%, Ge 39%"}, {"frequency_cm-1": 39, "symmetry": "A1g", "kinetic_energy_and_motion": "Te 66%, Ge 34%"}, {"frequency_cm-1": 54, "symmetry": "Eg", "kinetic_energy_and_motion": "Te 61%, Ge 39%"}, {"frequency_cm-1": 70, "symmetry": "A1g", "kinetic_energy_and_motion": "Te 77%, Ge 23%"}, {"frequency_cm-1": 106, "symmetry": "Eg", "kinetic_energy_and_motion": "Te 95%"}, {"frequency_cm-1": 115, "symmetry": "A1g", "kinetic_energy_and_motion": "Te 97%"}, {"frequency_cm-1": 121, "symmetry": "Eg", "kinetic_energy_and_motion": "Ge 58%, Te 42%; stretches Ge–Te"}, {"frequency_cm-1": 151, "symmetry": "Eg", "kinetic_energy_and_motion": "Ge 58%, Te 42%; stretches Ge–Te"}, {"frequency_cm-1": 164, "symmetry": "A1g", "kinetic_energy_and_motion": "Ge 72%, Te 28%; stretches Ge–Te"}, {"frequency_cm-1": 199, "symmetry": "A1g", "kinetic_energy_and_motion": "Ge 68%, Te 32%; stretches Ge–Te"}], "optical_modes_by_where_symmetry_allows_them": {"Raman": "5A1g + 5Eg", "infrared": "5A2u + 5Eu"}}, "ground_state": {"method": "r²SCAN+rVV10", "program": "dft", "energy_above_hull_meV_per_atom": 24, "magnetic_order": "none"}, "notes_on_the_results": {"notes": ["In r²SCAN+rVV10 the crystal has no gap, so any laser would be in resonance.", "A separate calculation of its harmonic spectrum, by frozen waves, found no imaginary mode at its own wavevectors."]}, "run_times": {"this_property": ["r²SCAN+rVV10 finite-difference Γ-point phonons with their ground state (11 atoms, 361 k-points): 14 min on 16 vCPUs (Intel Xeon)."]}}